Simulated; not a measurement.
{"reaction": "Si(tBu)4 → SiH(tBu)3 + Me2C=CH2", "what": "β-Hydride elimination from tBu in tetrakis(tert-butyl)silane, in the gas", "ligands": {"tBu": "tert-butyl"}, "about": "Each species is calculated as one uncharged molecule in vacuum, in its lowest form found, whatever its form in a real solid, liquid or vapour. Molecules are chosen to fill series, and some have never been made.", "series": ["β-Hydride elimination from tBu in M(tBu)4, in the gas", "β-Hydride elimination from X in SiX4, in the gas", "β-Hydride elimination from tBu in Si(tBu)Z3, in the gas"], "method": {"program": "The DFT code, in Gaussian basis sets, with all electrons and scalar relativity (X2C).", "structures": "Shapes, conformers and spins were searched with the learned potential OrbMol-v2. The lowest few of each spin were then relaxed in PBE0-D3(BJ), which also gave the harmonic vibrations. That used x2c-TZVPPall on C and H, and the energies' basis on other atoms.", "energies": "Single points on those structures, each with a search for lower electronic states, in x2c-TZVPPall (quadruple zeta from K on) with added diffuse functions, and with no counterpoise correction. Open shells are unrestricted, and so is a singlet where that lowers it. Each species has the spin that is lowest in ωB97M-V, which is the main method. ωB97M(2) is a double hybrid.", "thermal_terms": "An ideal gas at 1 bar, of rigid rotors with PBE0-D3(BJ)'s unscaled harmonic vibrations. The entropy of modes under about 100 cm⁻¹ is damped by Grimme's formula. Only one conformer counts, so entropies and free energies of floppy molecules are rough. All the methods share these terms, and the spin–orbit shift.", "charges_and_bond_orders": "Intrinsic charges and spin populations come from the DFT code's own form of intrinsic atomic orbitals, and bond orders are Wiberg–Mayer indices in similar orbitals.", "spin_orbit_coupling": "Only degenerate radicals' first-order lowering is counted, from their PBE0 orbitals, or for a free atom from the DFT code's built-in PBE atom."}, "check_against_measurements": "This kind of step is unchecked, as the check had no such case. On 16 measured enthalpies of reductive elimination (of H2, CH4, SiH4 or a halogen, mostly from groups 13 and 14), ωB97M-V is off by a mean of 11 kJ/mol (3.7%), and passes the marks that were set beforehand.", "check_of_the_search": "Of 139 random reactions that were searched again, with 2.5 times the effort and other random starts, 0 of 263 species and 2 of 32 saddles came out over 4 kJ/mol lower. The largest fall in a barrier was 41 kJ/mol (13%). The reaction enthalpies moved by a mean of 0.1 kJ/mol (0.04%). That leaves out 1 whose repeat hadn't ended.", "products_less_reactants": {"enthalpy_at_298_K_kJ_per_mol": {"ωB97M-V": 55.1, "PBE0-D3(BJ)": 57.1, "r²SCAN-D4": 46.2, "ωB97M(2)": 54.1}, "agreement": "The 4 values agree on its sign. They span 11 kJ/mol, or 20% of ωB97M-V's.", "its_parts_kJ_per_mol": {"ωB97M-V electronic energy": 73.8, "spin–orbit shift": 0.0, "PBE0-D3(BJ) zero-point energy": -22.6, "heating to 298 K": 4.0}, "PBE0-D3(BJ)_entropy_at_298_K_J_per_mol_K": 227, "ωB97M-V_Gibbs_energy_at_1_bar_kJ_per_mol": {"298 K": -13, "500 K": -57, "700 K": -100}, "D3(BJ)_dispersion's_part_of_PBE0's_value_kJ_per_mol": 40.6}, "barrier": {"path": "One step, in the reactant's spin, in which a hydrogen moves from the ligand's β carbon to the centre, through a four-membered ring. No other mechanism was searched, and one may be faster.", "search": "It's the lowest found in 40 tries with the learned potential OrbMol-v2, refined in PBE0-D3(BJ). Only the potential's own saddle, which lies close by, was followed downhill to both sides.", "check_against_measurements": "This reaction counts as unchecked, as the check had too few cases like it. A check on 9 measured activation energies (of β-hydride elimination from alkyls of B, Al and Ga, and of the decay of SiH4, Si2H6 and GeH4) missed its marks, as only 5 gave a saddle in PBE0. With ωB97M-V added for such saddles, 9 of the same cases give one, and ωB97M-V is off by a mean of 10 kJ/mol (6.3%), and most on Si2H6, whose saddle lies under its products. Its changes between like molecules are 83% off, and too few are clear for a verdict.", "from_the_separate_reactants_to_the_saddle_without_tunnelling": {"enthalpy_at_298_K_kJ_per_mol": {"ωB97M-V": 384.5, "PBE0-D3(BJ)": 367.3, "r²SCAN-D4": 358.3, "ωB97M(2)": 388.4}, "agreement": "The 4 values agree on its sign. They span 30 kJ/mol, or 8% of ωB97M-V's.", "its_parts_kJ_per_mol": {"ωB97M-V electronic energy": 402.4, "spin–orbit shift": 0.0, "PBE0-D3(BJ) zero-point energy": -19.6, "heating to 298 K": 1.7}, "PBE0-D3(BJ)_entropy_at_298_K_J_per_mol_K": 38, "ωB97M-V_Gibbs_energy_at_1_bar_kJ_per_mol": {"298 K": 373, "500 K": 368, "700 K": 363}, "D3(BJ)_dispersion's_part_of_PBE0's_value_kJ_per_mol": 3.1}, "saddle_in_PBE0-D3(BJ)": {"imaginary_wavenumber_cm⁻¹": 946, "breaking": [{"bond": "C–H", "length_Å": 1.449, "order": 0.35}, {"bond": "Si–C", "length_Å": 2.644, "order": 0.18}], "forming": [{"bond": "Si–H", "length_Å": 1.597, "order": 0.38}], "moving_hydrogen's_intrinsic_charge_e": -0.09, "centre's_intrinsic_charge_e": 1.06, "atoms_Å": "Si 0.000 0.000 0.000; C 1.961 -1.556 1.388; C 1.895 -0.527 0.251; C 2.625 -1.102 -0.963; C 2.704 0.680 0.732; H 1.561 -1.156 2.321; H 3.010 -1.814 1.578; H 1.432 -2.482 1.167; H 2.647 -0.404 -1.801; H 3.667 -1.310 -0.688; H 2.198 -2.040 -1.314; H 2.809 1.454 -0.028; H 3.715 0.350 1.000; H 2.267 1.140 1.621; C -2.367 -1.375 -1.114; C -0.844 -1.434 -1.055; C -0.472 -2.829 -0.551; C -0.348 -1.310 -2.505; H -2.747 -0.408 -1.436; H -2.821 -1.609 -0.158; H -2.713 -2.122 -1.839; H -1.018 -3.573 -1.142; H -0.746 -2.978 0.493; H 0.588 -3.051 -0.662; H 0.733 -1.254 -2.603; H -0.677 -2.199 -3.056; H -0.781 -0.447 -3.011; C -3.202 0.501 1.539; C -1.940 -0.280 1.774; C -0.824 0.424 2.253; C -2.145 -1.668 2.319; H -3.857 0.463 2.424; H -2.997 1.556 1.341; H -3.802 0.131 0.702; H -0.918 1.491 2.453; H -0.160 -0.074 2.958; H 0.290 0.744 1.383; H -2.754 -1.640 3.237; H -1.199 -2.151 2.578; H -2.669 -2.343 1.636; C -0.062 2.873 0.092; C -0.274 1.719 -0.888; C 0.761 1.872 -2.011; C -1.656 1.905 -1.514; H 0.902 2.824 0.598; H -0.843 2.908 0.853; H -0.104 3.822 -0.455; H 0.668 1.106 -2.779; H 0.607 2.841 -2.498; H 1.786 1.856 -1.645; H -2.463 1.782 -0.792; H -1.725 2.921 -1.919; H -1.835 1.221 -2.342"}}, "rates": {"method": "Transition-state theory for this one path, with no tunnelling or recrossing. It's capped where the step or its reverse would outrun the collisions of hard spheres 5 Å across. It's the forward rate alone, in the high-pressure limit, so a small molecule at a reactor's pressure can be far slower, and a surface far faster. The rates aren't checked against measurements, and an error of 10 kJ/mol changes one 8-fold at 300 °C. The methods share their entropies, whose error can be tenfold too, and isn't in the spread.", "200 °C": {"log10_of_the_rate_per_s": {"ωB97M-V": -27.7, "PBE0-D3(BJ)": -25.8, "r²SCAN-D4": -24.8, "ωB97M(2)": -28.1}, "spread_across_methods_in_powers_of_ten": 3.3, "in_ωB97M-V": {"set_by": "the saddle", "ΔH_kJ_per_mol": 384, "log10_of_the_prefactor_of_exp(−ΔH/RT)_per_s": 14.7}}, "300 °C": {"log10_of_the_rate_per_s": {"ωB97M-V": -20.3, "PBE0-D3(BJ)": -18.7, "r²SCAN-D4": -17.9, "ωB97M(2)": -20.6}, "spread_across_methods_in_powers_of_ten": 2.7, "in_ωB97M-V": {"set_by": "the saddle", "ΔH_kJ_per_mol": 384, "log10_of_the_prefactor_of_exp(−ΔH/RT)_per_s": 14.7}}, "400 °C": {"log10_of_the_rate_per_s": {"ωB97M-V": -15.1, "PBE0-D3(BJ)": -13.7, "r²SCAN-D4": -13.0, "ωB97M(2)": -15.4}, "spread_across_methods_in_powers_of_ten": 2.3, "in_ωB97M-V": {"set_by": "the saddle", "ΔH_kJ_per_mol": 384, "log10_of_the_prefactor_of_exp(−ΔH/RT)_per_s": 14.7}}}, "species": [{"species": "Si(tBu)4", "name": "tetrakis(tert-butyl)silane", "formula": "C16H36Si", "spin": "singlet", "starts_relaxed": {"by the learned potential": 32, "by DFT, until clearly higher": 1}, "in_PBE0-D3(BJ)": {"bonds_to_the_centre": [{"ligand": "tBu", "count": 4, "distances_Å": {"Si–C": 1.96}, "bond_order": 0.85, "relaxed_force_constant_N_per_m": 202, "ligand's_intrinsic_charge_e": -0.24}], "angles_degrees": {"C–Si–C": [109]}, "centre's_charge_e": {"intrinsic": 0.97, "Bader": 2.67}, "dipole_moment_D": 0.0, "highest_filled_level_eV": -7.25, "orbital_gap_eV": 7.04, "zero_point_energy_kJ_per_mol": 1292.1, "entropy_at_298_K_J_per_mol_K": 601, "strongest_harmonic_infrared_bands_[cm⁻¹,km/mol]": [[612, 115], [843, 95], [3026, 606], [3112, 301], [3156, 160]], "atoms_Å": "Si 0.000 0.000 0.000; C 2.007 -1.538 1.444; C 1.871 -0.401 0.423; C 2.669 -0.830 -0.814; C 2.606 0.806 1.018; H 1.613 -1.270 2.423; H 3.071 -1.765 1.579; H 1.518 -2.458 1.126; H 2.645 -0.092 -1.615; H 3.719 -0.965 -0.527; H 2.328 -1.781 -1.223; H 2.713 1.623 0.305; H 3.619 0.497 1.302; H 2.125 1.201 1.911; C -2.243 -1.365 -1.259; C -0.710 -1.381 -1.195; C -0.309 -2.795 -0.755; C -0.213 -1.217 -2.637; H -2.647 -0.400 -1.565; H -2.704 -1.637 -0.311; H -2.572 -2.104 -1.998; H -0.798 -3.521 -1.415; H -0.614 -3.028 0.264; H 0.763 -2.968 -0.833; H 0.873 -1.215 -2.716; H -0.581 -2.059 -3.235; H -0.586 -0.308 -3.106; C -2.412 0.716 1.465; C -1.051 0.036 1.654; C -0.338 0.796 2.780; C -1.338 -1.371 2.193; H -2.979 0.636 2.400; H -2.322 1.778 1.239; H -3.014 0.256 0.682; H -0.082 1.819 2.510; H -1.006 0.846 3.648; H 0.572 0.297 3.110; H -1.859 -1.281 3.153; H -0.435 -1.954 2.368; H -1.987 -1.946 1.533; C 0.052 2.909 0.105; C -0.110 1.747 -0.882; C 0.975 1.929 -1.951; C -1.455 1.960 -1.587; H 0.983 2.864 0.669; H -0.770 2.971 0.817; H 0.058 3.850 -0.457; H 0.957 1.153 -2.715; H 0.813 2.888 -2.457; H 1.978 1.960 -1.527; H -2.309 1.854 -0.919; H -1.483 2.978 -1.993; H -1.599 1.281 -2.427"}}, {"species": "SiH(tBu)3", "name": "tris(tert-butyl)silane", "formula": "C12H28Si", "spin": "singlet", "starts_relaxed": {"by the learned potential": 32, "by DFT, until clearly higher": 1}, "in_PBE0-D3(BJ)": {"bonds_to_the_centre": [{"ligand": "H", "count": 1, "distances_Å": {"Si–H": 1.498}, "bond_order": 0.93, "relaxed_force_constant_N_per_m": 263, "ligand's_intrinsic_charge_e": -0.15}, {"ligand": "tBu", "count": 3, "distances_Å": {"Si–C": 1.929}, "bond_order": 0.86, "relaxed_force_constant_N_per_m": 226, "ligand's_intrinsic_charge_e": -0.24}], "angles_degrees": {"C–Si–C": [113], "C–Si–H": [105]}, "centre's_charge_e": {"intrinsic": 0.87, "Bader": 2.7}, "dipole_moment_D": 0.51, "highest_filled_level_eV": -7.31, "orbital_gap_eV": 7.08, "zero_point_energy_kJ_per_mol": 986.2, "entropy_at_298_K_J_per_mol_K": 538, "strongest_harmonic_infrared_bands_[cm⁻¹,km/mol]": [[801, 243], [2146, 116], [3023, 404], [3096, 243], [3130, 87]], "atoms_Å": "Si 0.000 0.000 0.000; H -0.981 -0.867 -0.727; C 1.056 -2.515 0.754; C 1.534 -1.126 0.317; C 2.343 -1.336 -0.965; C 2.470 -0.558 1.384; H 1.923 -3.178 0.863; H 0.392 -2.961 0.011; H 0.532 -2.506 1.708; H 3.144 -2.059 -0.768; H 1.731 -1.743 -1.773; H 2.815 -0.421 -1.321; H 2.856 0.427 1.113; H 1.986 -0.468 2.357; H 3.332 -1.223 1.512; C 1.626 2.241 -0.814; C 0.363 1.469 -1.197; C 0.517 0.929 -2.623; C -0.806 2.454 -1.237; H 1.776 3.074 -1.511; H 2.522 1.620 -0.855; H 1.562 2.665 0.190; H 0.650 1.768 -3.316; H 1.376 0.272 -2.741; H -0.372 0.378 -2.940; H -0.951 2.976 -0.291; H -0.605 3.216 -2.000; H -1.745 1.965 -1.506; C -0.962 -0.610 2.628; C -0.902 0.538 1.619; C -0.231 1.733 2.296; C -2.355 0.896 1.290; H -1.566 -0.299 3.488; H -1.433 -1.502 2.207; H 0.020 -0.890 3.009; H 0.806 1.525 2.570; H -0.768 1.986 3.218; H -0.235 2.624 1.666; H -2.874 0.061 0.813; H -2.889 1.130 2.218; H -2.445 1.761 0.636"}}, {"species": "Me2C=CH2", "name": "isobutene", "formula": "C4H8", "smiles": "C=C(C)C", "spin": "singlet"}], "run_times": ["search over shapes, conformers and spins, with the learned potential OrbMol-v2, 3 runs (12 to 53 atoms): 18 to 402 s each on 4 vCPUs (AMD EPYC, Intel Xeon).", "PBE0-D3(BJ) relaxations and vibrations, in the DFT code (53 atoms): 335 s on 32 vCPUs (AMD EPYC).", "single points in four functionals, with PBE0's charges and bond orders, in the DFT code, 2 runs (53 atoms): 321 to 351 s each on 32 vCPUs (AMD EPYC).", "PBE0-D3(BJ) relaxations and vibrations, in the DFT code (41 atoms): 281 s on 16 vCPUs (AMD EPYC).", "single points in four functionals, with PBE0's charges and bond orders, in the DFT code (41 atoms): 245 s on 16 vCPUs (AMD EPYC).", "PBE0-D3(BJ) relaxations and vibrations, in the DFT code (12 atoms): 16 s on 4 vCPUs (AMD EPYC).", "single points in four functionals, with PBE0's charges and bond orders, in the DFT code (12 atoms): 53 s on 4 vCPUs (AMD EPYC).", "search for the saddle point, with the learned potential OrbMol-v2 (53 atoms): 6,409 s on 4 vCPUs (AMD EPYC).", "PBE0-D3(BJ) saddle search and vibrations, in the DFT code (53 atoms): 301 s on 32 vCPUs (Intel Xeon)."]}